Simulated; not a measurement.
{"formula": "La2Pd4As3Te", "space_group": "P-4m2", "property": "relaxed structure and formation energy", "method": {"name": "r²SCAN", "program": "dft", "known_error": "On compounds other than oxides and halides in our tests, it missed measured formation enthalpies by 0.06 eV per atom and volumes by 1.6% on average. Its competing phases and elements may have used any of our builds. Put on one zero, their energies agreed within 0.13 meV per atom in nine of ten, but about one magnetic run in fifty ended in another state."}, "notes": ["A learned potential took the relaxation's first steps, and DFT finished it. No distortion of lower symmetry was looked for, except any that an order of spins or orbitals brings, so the crystal may be unstable against one.", "The values with spin–orbit coupling rest on a further run, with no atom moved. All the others leave it out.", "The hull is built from a list of measured and predicted phases of these elements, in the same method. Most of those were relaxed by a learned potential and then loosely by DFT, which in a few left the potential's cell as it was.", "In our tests the cohesive energies of 22 transition metals missed by 0.4 eV per atom on average, and a compound carries its elements' errors in proportion.", "The states at the Fermi level are averaged over about 0.1 eV.", "A label such as Pd1 counts that element's sites, in the structure's order.", "Our list of phases has no other structure of this formula, so none was compared."], "values": {"formation_energy_eV_per_atom": -0.94, "energy_above_hull_meV_per_atom": 124, "cohesive_energy_eV_per_atom": 4.45, "band_gap_eV": 0.0, "states_at_fermi_level_per_eV_per_atom": 0.48, "unenhanced_sommerfeld_coefficient_mJ_per_K2_per_mol_of_atoms": 1.14, "density_g_per_cm3": 8.44, "volume_Å3_per_atom": 20.76, "magnetic_order": "none", "formation_energy_with_spin_orbit_eV_per_atom": -0.935, "band_gap_with_spin_orbit_eV": 0.0, "states_at_fermi_level_with_spin_orbit_per_eV_per_atom": 0.48, "dimensions_of_bonding": 3, "is_polar": false, "nearest_neighbours_Å": {"Pd–As": 2.46, "Pd–Te": 2.63, "La–Pd": 3.28}, "neighbours": {"La": "8 Pd (4 at 3.28 and 4 at 3.47 Å), 6 As (4 at 3.38 and 2 at 3.52 Å) and 2 Te at 3.52 Å [1 more As at 3.65 Å]", "Pd1 and Pd2": "4 As at 2.59 Å, 4 Pd at 3.20 Å and 4 La at 3.28 Å [PdAs₄ tetrahedron, angles 104 to 121°]", "Pd3": "3 As (1 at 2.46 and 2 at 2.63 Å), 2 Te at 2.63 Å and 4 La at 3.47 Å [distorted PdAs₃Te₂ square pyramid]", "As1": "4 Pd at 2.63 Å and 4 La at 3.52 Å", "As2": "5 Pd (1 at 2.46 and 4 at 2.59 Å) and 4 La at 3.38 Å", "Te": "4 Pd at 2.63 Å and 4 La at 3.52 Å"}, "lowest_mixture_of_other_formulas": [{"formula": "LaPd3As2", "space_group": "C2/m", "share_of_atoms": 0.7, "formation_energy_eV_per_atom": -0.926, "structure_is_by_analogy": true}, {"formula": "La2Te3", "space_group": "Pnma", "share_of_atoms": 0.167, "formation_energy_eV_per_atom": -1.886, "structure_is_by_analogy": true}, {"formula": "LaPd2As2", "space_group": "P4/nmm", "share_of_atoms": 0.083, "formation_energy_eV_per_atom": -1.013, "structure_is_by_analogy": true}, {"formula": "PdAs2", "space_group": "Pa-3", "share_of_atoms": 0.05, "formation_energy_eV_per_atom": -0.345, "structure_is_from": "the Materials Project"}], "energy_above_that_mixture_meV_per_atom": 124}, "structure": {"cell": {"a": 4.522, "c": 10.156}, "sites": [["La", "2g", 0, 0.5, 0.2342], ["Pd", "1a", 0, 0, 0], ["Pd", "1b", 0.5, 0.5, 0], ["Pd", "2g", 0, 0.5, 0.633], ["As", "1c", 0.5, 0.5, 0.5], ["As", "2g", 0, 0.5, 0.8751], ["Te", "1d", 0, 0, 0.5]], "relaxed_in": "r²SCAN", "before_relaxation": {"source": "a calculated one from the Alexandria database", "space_group": "P-4m2", "cell": {"a": 4.483, "c": 10.472}, "sites": [["La", "2g", 0, 0.5, 0.2322], ["Pd", "1a", 0, 0, 0], ["Pd", "1b", 0.5, 0.5, 0], ["Pd", "2g", 0, 0.5, 0.6384], ["As", "1c", 0.5, 0.5, 0.5], ["As", "2g", 0, 0.5, 0.8737], ["Te", "1d", 0, 0, 0.5]]}}, "notes_on_the_results": {"notes": ["Through its 6 As and 2 Te, La shares faces with 4 La and 5 Pd, edges with 4 La and 4 Pd, and corners with 4 La and 12 Pd. Through their 4 As, Pd1 and Pd2 each share edges with 4 La and 4 Pd, and corners with 8 La and 8 Pd (Pd–As–Pd 119 to 121°). Through its 3 As and 2 Te, Pd3 shares faces with 5 La, edges with 4 Pd, and corners with 4 La and 8 Pd (Pd–As/Te–Pd 118 to 119°).", "The formation energy is relative to double hcp La, fcc Pd (ferromagnetic in r²SCAN, unlike the real metal; the moments lower that metal by about 10 meV per Pd atom), black As (not its usual form) and trigonal Te.", "No lower state came from starting with parallel spins."]}, "run_times": {"relaxation_and_ground_state": ["The learned potential PET-MAD, first guess at the structure, which DFT may not use (10 atoms): 15 s on 4 vCPUs (Intel Xeon).", "r²SCAN single point, 5 runs (10 atoms): from 13 s (192 k-points, light settings) to 24 s (432 k-points) on 4 vCPUs (AMD EPYC), summing to 98 s.", "r²SCAN relaxation (10 atoms, 192 k-points, 4 steps): 9 s on 16 vCPUs (AMD EPYC).", "r²SCAN single point with band energies (10 atoms, 216 k-points, bands at 121 k-points): 15 s on 16 vCPUs (AMD EPYC).", "r²SCAN single point with density of states (10 atoms, 147 k-points, 1,176-point k-mesh for the density of states): 15 s on 16 vCPUs (AMD EPYC).", "r²SCAN+SOC single point with density of states (10 atoms, 147 k-points, 1,176-point k-mesh for the density of states): 35 s on 16 vCPUs (AMD EPYC).", "Together these used 27 vCPU-minutes."]}}